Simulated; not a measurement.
{"formula": "Ti5Ru4Zn", "space_group": "P4/mmm", "property": "electric field gradients and quadrupole couplings", "method": {"name": "r²SCAN", "program": "dft", "known_error": "In our tests on 74 crystals, 83 quadrupole couplings of various elements lay typically 10% from the measured ones, and within 25% four times in five, though small ones can be far off."}, "notes": ["The gradients are for atoms at rest. Vzz is the tensor's principal value of largest size. A coupling is the size of eQVzz/h, for the isotope's tabulated quadrupole moment Q (Stone, IAEA, INDC(NDS)-0833, 2021). A site's number counts its element's sites in the structure's order."], "structure": {"cell": {"a": 3.075, "c": 15.401}, "sites": [["Ti", "1a", 0, 0, 0], ["Ti", "2g", 0, 0, 0.1986], ["Ti", "2g", 0, 0, 0.3961], ["Ru", "2h", 0.5, 0.5, 0.0994], ["Ru", "2h", 0.5, 0.5, 0.299], ["Zn", "1d", 0.5, 0.5, 0.5]], "relaxed_in": "r²SCAN", "starting_structure": "a calculated one from the Alexandria database"}, "values": {"sites": {"Ti1": {"Vzz_1e21_V_per_m2": null}, "Ti2": {"Vzz_1e21_V_per_m2": null}, "Ti3": {"Vzz_1e21_V_per_m2": -0.21, "asymmetry": 0.0, "isotope": "49Ti", "quadrupole_coupling_size_MHz": 1.28, "highest_NQR_line_MHz": 0.275}, "Ru1": {"Vzz_1e21_V_per_m2": -0.39, "asymmetry": 0.0, "isotope": "101Ru", "quadrupole_coupling_size_MHz": 4.33, "highest_NQR_line_MHz": 1.3}, "Ru2": {"Vzz_1e21_V_per_m2": 0.37, "asymmetry": 0.0, "isotope": "101Ru", "quadrupole_coupling_size_MHz": 4.08, "highest_NQR_line_MHz": 1.22}, "Zn": {"Vzz_1e21_V_per_m2": 1.89, "asymmetry": 0.0, "Vzz_axis": "along c", "isotope": "67Zn", "quadrupole_coupling_size_MHz": 5.58, "highest_NQR_line_MHz": 1.67}}}, "ground_state": {"method": "r²SCAN", "program": "dft", "energy_above_hull_meV_per_atom": 12, "magnetic_order": "none"}, "notes_on_the_results": {"notes": ["In 10²¹ V/m², Vzz comes out as −0.11 (asymmetry 0.00) at Ti1 and −0.2 (asymmetry 0.00) at Ti2. That isn't given as a value, since it changes much with the k-points.", "At Ti3, Ru1 and Ru2, a coarser mesh of k-points may change the gradient by up to a quarter, or by 0.04 × 10²¹ V/m² where it is small."]}, "run_times": {"this_property": ["r²SCAN single point with electric field gradients (10 atoms, 2,888 k-points): 19 s on 16 vCPUs (AMD EPYC).", "r²SCAN single point with electric field gradients (10 atoms, 1,350 k-points): 37 s on 4 vCPUs (AMD EPYC).", "Together these used 7.5 vCPU-minutes."]}}